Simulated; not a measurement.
{"formula": "K3GdF6", "space_group": "P2_1/c", "property": "cell", "units": {"volume": "Å³ per atom", "a": "Å", "b": "Å", "c": "Å", "β": "degrees"}, "notes": ["A calculated cell leaves out zero-point and thermal expansion, unless its method names them.", "The starting structure is a calculated one from the Materials Project, with 20 atoms in the primitive cell.", "Each ground state has the lowest of a few collinear magnetic orders, which needn't be the real crystal's.", "A method without structure_from relaxed the crystal itself. Its time sums all of its runs on this crystal, with any search of magnetic orders. A method with structure_from starts from that ground state, whose runs its time leaves out, and so does one with relaxed_again_from, which then relaxes the crystal by its own method. Runs on elements and free atoms, which many crystals share, are mostly left out too. Machines differ, so like runs' times can differ severalfold. K-points are counted before symmetry."], "calculated": {"the local density approximation": [{"method": "LDA", "program": "our DFT code", "values": {"volume": 17.33, "a": 6.168, "b": 6.447, "c": 10.481, "β": 123.74}, "magnetic_order": "ferromagnetic, undecided", "vCPU_hours": 1.1, "longest_run": "Our DFT code, LDA single point (40 atoms, 12 k-points, spin-polarised, light settings): 70 s on 4 vCPUs (Intel Xeon)"}], "GGAs": [{"method": "AM05", "program": "VASP 6.6.1", "values": {"volume": 19.47, "a": 6.396, "b": 6.63, "c": 11.111, "β": 124.28}, "magnetic_order": "ferromagnetic, undecided"}, {"method": "BLYP", "program": "our DFT code", "values": {"volume": 20.43, "a": 6.5, "b": 6.733, "c": 11.284, "β": 124.17}, "magnetic_order": "ferromagnetic, undecided", "vCPU_hours": 1.2, "longest_run": "Our DFT code, BLYP single point (40 atoms, 12 k-points, spin-polarised, light settings): 72 s on 4 vCPUs (Intel Xeon)"}, {"method": "PBE", "program": "our DFT code", "values": {"volume": 19.9, "a": 6.445, "b": 6.686, "c": 11.172, "β": 124.24}, "magnetic_order": "ferromagnetic, undecided", "vCPU_hours": 0.86, "longest_run": "Our DFT code, PBE single point (40 atoms, 12 k-points, spin-polarised, light settings): 66 s on 4 vCPUs (Intel Xeon)"}, {"method": "PBEsol", "program": "our DFT code", "values": {"volume": 18.79, "a": 6.323, "b": 6.579, "c": 10.918, "β": 124.18}, "magnetic_order": "ferromagnetic, undecided", "vCPU_hours": 1.2, "longest_run": "Our DFT code, PBEsol single point (40 atoms, 12 k-points, spin-polarised, light settings): 69 s on 4 vCPUs (Intel Xeon)"}, {"method": "revPBE", "program": "our DFT code", "values": {"volume": 21.28, "a": 6.587, "b": 6.805, "c": 11.5, "β": 124.35}, "magnetic_order": "ferromagnetic, undecided", "vCPU_hours": 1.3, "longest_run": "Our DFT code, revPBE single point (40 atoms, 9 k-points, spin-polarised, light settings): 60 s on 4 vCPUs (Intel Xeon)"}, {"method": "RPBE", "program": "our DFT code", "values": {"volume": 21.51, "a": 6.612, "b": 6.83, "c": 11.544, "β": 124.38}, "magnetic_order": "ferromagnetic, undecided", "vCPU_hours": 0.92, "longest_run": "Our DFT code, RPBE single point (40 atoms, 8 k-points, spin-polarised, light settings): 68 s on 4 vCPUs (Intel Xeon)"}], "GGAs with dispersion forces": [{"method": "BEEF-vdW", "program": "VASP 6.6.1", "values": {"volume": 20.5, "a": 6.51, "b": 6.767, "c": 11.265, "β": 124.31}, "magnetic_order": "ferromagnetic, undecided"}, {"method": "optB86b-vdW", "program": "VASP 6.6.1", "values": {"volume": 18.87, "a": 6.331, "b": 6.619, "c": 10.89, "β": 124.2}, "magnetic_order": "ferromagnetic, undecided"}, {"method": "optB88-vdW", "program": "VASP 6.6.1", "values": {"volume": 18.87, "a": 6.328, "b": 6.624, "c": 10.86, "β": 124.03}, "magnetic_order": "ferromagnetic, undecided"}, {"method": "PBE+D3", "program": "our DFT code", "values": {"volume": 19.19, "a": 6.369, "b": 6.632, "c": 10.995, "β": 124.27}, "magnetic_order": "ferromagnetic, undecided", "vCPU_hours": 0.95, "longest_run": "Our DFT code, PBE+D3 single point (40 atoms, 12 k-points, spin-polarised, light settings): 70 s on 4 vCPUs (Intel Xeon)"}, {"method": "rev-vdW-DF2", "program": "VASP 6.6.1", "values": {"volume": 19.0, "a": 6.347, "b": 6.624, "c": 10.928, "β": 124.19}, "magnetic_order": "ferromagnetic, undecided"}, {"method": "revPBE+D3", "program": "our DFT code", "values": {"volume": 19.85, "a": 6.442, "b": 6.698, "c": 11.144, "β": 124.37}, "magnetic_order": "ferromagnetic, undecided", "vCPU_hours": 0.97, "longest_run": "Our DFT code, revPBE+D3 single point (40 atoms, 12 k-points, spin-polarised, light settings): 62 s on 4 vCPUs (Intel Xeon)"}, {"method": "rVV10", "program": "VASP 6.6.1", "values": {"volume": 18.86, "a": 6.335, "b": 6.621, "c": 10.852, "β": 124.03}, "magnetic_order": "ferromagnetic, undecided"}, {"method": "vdW-DF-cx", "program": "VASP 6.6.1", "values": {"volume": 19.24, "a": 6.365, "b": 6.641, "c": 11.019, "β": 124.31}, "magnetic_order": "ferromagnetic, undecided"}, {"method": "vdW-DF2", "program": "VASP 6.6.1", "values": {"volume": 19.76, "a": 6.432, "b": 6.715, "c": 11.044, "β": 124.06}, "magnetic_order": "ferromagnetic, undecided"}, {"method": "vdW-DF3-opt2", "program": "VASP 6.6.1", "values": {"volume": 18.76, "a": 6.319, "b": 6.605, "c": 10.851, "β": 124.07}, "magnetic_order": "ferromagnetic, undecided"}], "meta-GGAs": [{"method": "LAK", "program": "VASP 6.6.1", "values": {"volume": 18.52, "a": 6.311, "b": 6.594, "c": 10.695, "β": 123.69}, "magnetic_order": "ferromagnetic, undecided"}, {"method": "r²SCAN", "program": "our DFT code", "values": {"volume": 18.87, "a": 6.335, "b": 6.612, "c": 10.871, "β": 124.03}, "magnetic_order": "ferromagnetic, undecided", "vCPU_hours": 1.2, "longest_run": "Our DFT code, r²SCAN single point (20 atoms, 24 k-points, spin-polarised): 55 s on 4 vCPUs (Intel Xeon)"}, {"method": "r²SCAN+D3", "program": "our DFT code", "values": {"volume": 18.53, "a": 6.299, "b": 6.589, "c": 10.754, "β": 123.88}, "magnetic_order": "ferromagnetic, undecided", "vCPU_hours": 1.2, "longest_run": "Our DFT code, r²SCAN+D3 single point (20 atoms, 24 k-points, spin-polarised): 61 s on 4 vCPUs (Intel Xeon)"}, {"method": "r²SCAN+D4", "program": "our DFT code", "values": {"volume": 18.7, "a": 6.318, "b": 6.601, "c": 10.815, "β": 123.96}, "magnetic_order": "ferromagnetic, undecided", "vCPU_hours": 1.5, "longest_run": "Our DFT code, r²SCAN+D4 single point (40 atoms, 60 k-points, spin-polarised): 75 s on 16 vCPUs (Intel Xeon)"}, {"method": "r²SCAN+rVV10", "program": "our DFT code", "values": {"volume": 18.43, "a": 6.287, "b": 6.586, "c": 10.712, "β": 123.81}, "magnetic_order": "ferromagnetic, undecided", "vCPU_hours": 1.5, "longest_run": "Our DFT code, r²SCAN+rVV10 single point (20 atoms, 120 k-points, spin-polarised): 46 s on 16 vCPUs (Intel Xeon)"}], "hybrid functionals": [{"method": "B3LYP", "program": "our DFT code", "values": {"volume": 19.79, "a": 6.421, "b": 6.681, "c": 11.123, "β": 123.96}, "magnetic_order": "ferromagnetic, undecided", "vCPU_hours": 8.0, "longest_run": "Our DFT code, B3LYP single point (40 atoms, 9 k-points, spin-polarised): 7.1 min on 32 vCPUs (AMD EPYC)"}, {"method": "HSE06", "program": "our DFT code", "values": {"volume": 19.46, "a": 6.393, "b": 6.647, "c": 11.059, "β": 124.06}, "magnetic_order": "ferromagnetic, undecided", "vCPU_hours": 5.4, "longest_run": "Our DFT code, HSE06 single point (20 atoms, 18 k-points, spin-polarised): 3.1 min on 16 vCPUs (AMD EPYC)"}, {"method": "HSE06+D3", "program": "our DFT code", "values": {"volume": 18.49, "a": 6.291, "b": 6.568, "c": 10.796, "β": 124.04}, "magnetic_order": "ferromagnetic, undecided", "vCPU_hours": 7.4, "longest_run": "Our DFT code, HSE06+D3 single point (20 atoms, 18 k-points, spin-polarised): 4.8 min on 16 vCPUs (Intel Xeon)"}, {"method": "HSEsol", "program": "our DFT code", "values": {"volume": 18.6, "a": 6.305, "b": 6.558, "c": 10.86, "β": 124.08}, "magnetic_order": "ferromagnetic, undecided", "vCPU_hours": 15, "longest_run": "Our DFT code, HSEsol relaxation (40 atoms, 9 k-points, spin-polarised, 4 steps): 10 min on 32 vCPUs (AMD EPYC)"}, {"method": "PBE0", "program": "our DFT code", "values": {"volume": 19.45, "a": 6.392, "b": 6.643, "c": 11.062, "β": 124.09}, "magnetic_order": "ferromagnetic, undecided", "vCPU_hours": 7.3, "longest_run": "Our DFT code, PBE0 single point (20 atoms, 18 k-points, spin-polarised): 6.3 min on 16 vCPUs (Intel Xeon)"}, {"method": "r²SCAN0", "program": "our DFT code", "values": {"volume": 18.75, "a": 6.323, "b": 6.589, "c": 10.86, "β": 124.02}, "magnetic_order": "ferromagnetic, undecided", "vCPU_hours": 6.4, "longest_run": "Our DFT code, r²SCAN0 single point (40 atoms, 9 k-points, spin-polarised): 3.7 min on 32 vCPUs (AMD EPYC)"}, {"method": "r²SCANh", "program": "our DFT code", "values": {"volume": 18.85, "a": 6.333, "b": 6.607, "c": 10.869, "β": 124.02}, "magnetic_order": "ferromagnetic, undecided", "vCPU_hours": 5.5, "longest_run": "Our DFT code, r²SCANh single point (40 atoms, 9 k-points, spin-polarised): 2.5 min on 32 vCPUs (AMD EPYC)"}]}, "without_a_value": [{"methods": ["SCAN in VASP"], "why": "Our set-up doesn't run it."}, {"methods": ["revTPSS in VASP"], "why": "Our set-up doesn't run it."}, {"methods": ["MS2 in VASP"], "why": "Our set-up doesn't run it."}, {"methods": ["r²SCAN-L in VASP"], "why": "Our set-up doesn't run it."}, {"methods": ["OFR2 in VASP"], "why": "Our set-up doesn't run it."}]}